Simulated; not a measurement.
{"formula": "Ba2SrCrN4", "space_group": "Pmmn", "property": "elastic stiffness", "method": {"name": "r²SCAN, from the stresses under strains of about 1% with the atoms relaxed, at 0 K", "program": "dft", "known_error": "In our tests of r²SCAN on semiconductors and insulators without moments, the bulk modulus was typically 6% from the measured one (167 crystals), and the shear modulus 4%, mostly too high (57)."}, "notes": ["The constants are the independent ones, in Voigt's notation, with x along a and y in the plane of a and b.", "The remaining notes are on the crystal's structure and ground state.", "The gap in r²SCAN is typically 20 to 30% too narrow, by our tests."], "values": {"bulk_modulus_GPa": null, "shear_modulus_GPa": null, "young_modulus_GPa": null, "poisson_ratio": null, "elastically_stable": false, "elastic_constants_GPa": {"C11": 114, "C12": 54.6, "C13": 21.9, "C22": 144, "C23": 69.8, "C33": 117, "C44": -37.3, "C55": -8.3, "C66": 49.6}, "density_g_per_cm3": 5.32}, "structure": {"origin_choice": 2, "cell": {"a": 5.898, "b": 8.102, "c": 6.144}, "sites": [["Ba", "4e", 0.25, 0.0074, 0.2151], ["Sr", "2a", 0.25, 0.25, 0.7191], ["Cr", "2b", 0.25, 0.75, 0.8018], ["N", "4e", 0.25, 0.5684, 0.653], ["N", "4f", 0.5152, 0.25, 0.0228]], "relaxed_in": "r²SCAN", "starting_structure": "a calculated one from the Alexandria database"}, "ground_state": {"method": "r²SCAN", "program": "dft", "energy_above_hull_meV_per_atom": 91, "magnetic_order": "none"}, "notes_on_the_results": {"notes": ["The crystal is mechanically unstable, and has no moduli: the strain ε₄ lowers its energy."]}, "run_times": {"this_property": ["r²SCAN relaxation in a fixed cell for the elastic constants, 7 runs (16 atoms, 72 k-points): from 8 s (2 steps) to 20 s (5 steps) on 16 vCPUs (AMD EPYC), summing to 1.8 min."]}}